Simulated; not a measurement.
{"material": "amorphous SiO₂/largely crystalline HfO₂ with an oxide layer of 75% La and 25% Tc", "family": "dipole layers between amorphous silica and largely crystalline hafnia", "design": {"dopant": "La", "codopant": "Tc", "share": 25}, "added_cations_1e14_per_cm2": {"La": 5.44, "Tc": 1.81}, "method": "Learned potentials made this structure. NEP89 quenched the two films, and PET-MAD relaxed them, and then, with every mass set to 25 u, melted the middle of the stack at 5000 K, held it at 3200 K for 4.5 ps, cooled it to 1400 K in 9 ps and then to 100 K, and relaxed it. r²SCAN at 500 eV (PAW, Γ point, dipole correction) then relaxed it for up to 12 steps, towards 0.12 eV/Å. Atoms tagged 0 stayed where the potentials put them, and those tagged 2 moved as one body. The undoped stacks' and crystalline oxides' values were calculated beforehand in the DFT code, with the same PAW files. A threshold shift is the vacuum step of a blank, which is the same stack with a layer of HfO₂, less this stack's. In trials with Tc alone, no chain of bonds joined the silica to the hafnia in 8 of 11 cells. The shift of such a cell is that of two separate faces with the oxide between them, and not of a bonded gate stack.", "check_against_measurements": "This method missed its check: for six elements, differences between mean shifts were 0.32 V off, where 0.25 was allowed and predicting no change gives 0.44. That supports a large change's direction, and not its size. The other quantities are unchecked. No measured shift was compared for Tc.", "limits": "There is no silicon channel, gate metal or fixed charge, and the layer was put at the interface by hand. The potentials have no explicit long-range electrostatics. PET-MAD's energies favour large dipoles more than r²SCAN's do, so it probably exaggerates differences between layers. The slab's free faces can set its gap. The melt's height is fixed by an assumed volume for each oxide, which the added thickness mostly repeats.", "note": "This is one small glass. Its step scatters from glass to glass by 0.6 to 1.2 V, depending on the layer, so only the mean of many is a prediction. A state's shares are as the DFT code divides it among the atoms, and another division would give other shares.", "zero_of_the_shifts": "The blank only adds HfO₂ to HfO₂, which should shift nothing, yet its vacuum step lies 0.26 ± 0.05 V from that of the stack with no layer, for an unknown cause. So the zero of these shifts is unsure by about that much, and those from the blank were mostly more negative than the measured ones.", "threshold_shift_of_all_cells_V": {"mean": -0.511, "standard_error": 0.071, "cells": 113, "mean_from_the_stack_with_no_layer": -0.247}, "r2SCAN": {"vacuum_step_hafnia_less_silica_eV": 0.18, "slab_gap_eV": 1.647, "highest_filled_state_shares": {"Si": 0.0, "O": 0.95, "Hf": 0.05, "La": 0.0, "Tc": 0.0}, "lowest_empty_state_shares": {"Si": 0.0, "O": 0.49, "Hf": 0.01, "La": 0.02, "Tc": 0.48}, "threshold_shift_V": -2.582, "largest_force_left_eV_per_angstrom": 0.065, "dopants": {"La": {"effective_coordination_number": 4.97, "oxygen_bond_angstrom": 2.388, "share_of_its_oxygens_on_Si": 0.64, "share_of_its_oxygens_on_Hf": 0.24}, "Tc": {"effective_coordination_number": 3.98, "oxygen_bond_angstrom": 1.719, "share_of_its_oxygens_on_Si": 0.0, "share_of_its_oxygens_on_Hf": 0.38}}, "Si_O_Si_bridges": 41, "oxygens_on_one_Si": 14, "O_O_bonds": 0}, "structure_from_the_learned_potentials": {"cell_angstrom": [10.5, 10.5, 30.0], "elements": "Si O O O O O Si Si Si O O Si O O O O Si O Si O O Si Si O O O Si O O Si O O Si Si O Si O Si O O Si Si Si O O O O O Si O O O O O O O O O Si O O O Si O Si O Si O O O Si O Hf Hf Hf O O O O O O O O O O O O Hf Hf Hf O O Hf Hf Hf O Hf Hf O Hf Hf O O O O O Hf O O O Hf Hf O Hf O O O Hf O Hf O O O O O O O O Hf O O O O O O Hf Hf Hf O Hf O O O O O La La O O Tc O O La La O La O O Tc O O La O O O O O O", "tags": "111000101110100101011000000101000111100011001001010100101011011010010101222211222112211111121122212121211122111121112212211112222212212122211122111111111111111111111111", "positions_angstrom": [[10.088, 5.699, 10.969], [8.937, 5.354, 9.812], [3.897, 0.507, 9.319], [1.648, 9.165, 5.492], [3.771, 7.743, 5.114], [7.476, 1.032, 5.755], [10.258, 1.207, 14.318], [8.667, 5.42, 8.168], [8.314, 6.087, 13.234], [10.005, 9.378, 11.943], [6.566, 0.56, 13.001], [5.131, 8.196, 5.901], [0.399, 4.713, 15.261], [7.151, 5.95, 8.048], [3.136, 3.356, 7.058], [3.122, 4.934, 11.507], [9.757, 3.975, 6.146], [9.65, 6.452, 12.309], [4.71, 3.02, 7.03], [6.154, 2.875, 12.034], [2.104, 4.316, 9.182], [0.182, 9.459, 6.108], [2.316, 7.725, 5.81], [6.136, 0.165, 7.777], [9.752, 8.157, 5.771], [8.655, 4.036, 7.334], [6.038, 0.501, 6.218], [2.024, 10.283, 11.188], [9.465, 2.635, 5.341], [1.827, 5.055, 10.563], [4.958, 1.707, 6.092], [1.26, 6.576, 5.391], [10.224, 6.617, 5.956], [3.558, 0.086, 10.882], [3.67, 2.295, 14.626], [5.807, 1.33, 11.833], [7.383, 7.354, 13.246], [5.891, 5.716, 7.06], [1.317, 1.88, 8.359], [0.708, 3.971, 6.863], [5.387, 1.08, 8.956], [3.83, 5.721, 12.914], [0.189, 0.71, 8.518], [9.818, 6.382, 7.527], [8.555, 5.562, 14.775], [0.458, 9.828, 7.684], [9.933, 0.17, 5.392], [6.3, 1.008, 10.279], [9.016, 1.282, 6.109], [3.172, 0.96, 17.094], [6.062, 6.858, 5.885], [10.377, 0.619, 10.077], [9.345, 1.273, 7.729], [4.539, 5.926, 7.951], [3.477, 7.522, 9.778], [2.402, 7.455, 7.421], [2.876, 5.332, 14.104], [9.585, 5.311, 5.218], [0.439, 0.07, 11.519], [0.512, 4.334, 11.362], [4.741, 8.423, 7.472], [4.152, 1.27, 11.822], [9.868, 5.861, 15.792], [5.104, 2.772, 8.574], [4.489, 7.778, 11.062], [5.697, 9.625, 5.395], [1.774, 3.389, 7.928], [0.392, 1.22, 12.729], [5.662, 4.224, 6.46], [0.922, 6.402, 10.306], [3.788, 7.325, 8.228], [4.574, 9.374, 11.222], [4.399, 4.507, 24.446], [7.899, 9.76, 24.464], [6.148, 1.843, 23.349], [7.899, 0.728, 23.072], [0.898, 10.134, 19.11], [0.981, 7.387, 19.158], [6.15, 8.465, 24.833], [4.4, 3.254, 22.861], [7.902, 8.509, 22.879], [8.712, 7.872, 18.898], [9.516, 5.35, 17.304], [6.146, 5.655, 24.879], [6.145, 0.409, 24.885], [0.97, 2.197, 19.247], [6.083, 2.084, 21.207], [2.607, 6.101, 19.65], [4.388, 8.795, 20.774], [5.917, 6.085, 19.512], [6.24, 7.357, 21.053], [4.399, 0.727, 23.064], [9.691, 6.117, 19.296], [0.892, 3.538, 20.772], [4.398, 9.762, 24.461], [0.898, 0.728, 23.065], [0.898, 4.509, 24.451], [7.856, 3.663, 20.749], [4.401, 8.507, 22.878], [6.142, 0.845, 19.583], [7.897, 4.507, 24.45], [9.734, 1.1, 17.519], [2.649, 0.411, 24.882], [7.755, 8.843, 15.852], [6.199, 9.855, 20.967], [7.757, 5.275, 19.322], [2.65, 7.097, 23.358], [9.645, 3.215, 24.824], [9.682, 2.178, 21.211], [2.63, 4.638, 21.069], [4.352, 3.465, 20.72], [0.864, 8.732, 20.724], [9.652, 8.468, 24.835], [8.042, 8.758, 20.658], [4.368, 10.211, 19.326], [5.941, 10.184, 17.392], [7.899, 5.983, 23.066], [9.648, 1.846, 23.353], [2.574, 7.344, 21.256], [9.65, 7.098, 23.359], [2.65, 5.656, 24.879], [7.913, 10.279, 19.221], [9.684, 9.922, 21.0], [9.668, 7.335, 21.194], [2.661, 2.072, 21.188], [2.65, 3.216, 24.817], [0.894, 3.255, 22.867], [9.65, 0.411, 24.886], [2.649, 1.844, 23.348], [7.898, 3.256, 22.864], [4.287, 4.921, 19.154], [9.648, 5.656, 24.879], [0.9, 5.98, 23.065], [5.551, 2.631, 16.494], [0.899, 8.506, 22.877], [9.58, 0.954, 19.542], [0.899, 9.762, 24.46], [6.149, 7.098, 23.358], [6.148, 3.213, 24.818], [2.656, 0.806, 19.56], [1.009, 4.848, 19.077], [4.385, 2.155, 19.19], [4.4, 5.98, 23.06], [2.649, 8.468, 24.831], [0.911, 1.963, 15.172], [10.0, 9.244, 17.071], [0.224, 3.154, 17.161], [5.043, 8.496, 15.428], [6.238, 7.275, 17.657], [6.206, 8.679, 16.621], [6.028, 4.621, 20.987], [3.765, 7.262, 12.418], [6.23, 4.842, 10.823], [1.566, 3.617, 13.643], [10.276, 7.393, 15.761], [6.994, 3.255, 14.132], [5.296, 5.119, 12.977], [8.942, 2.168, 14.272], [3.851, 2.358, 16.337], [5.84, 7.023, 10.716], [7.872, 4.726, 12.472], [8.208, 9.414, 13.316], [7.851, 2.299, 19.306], [9.918, 10.227, 14.815], [9.669, 4.66, 20.809], [4.216, 7.42, 19.318], [2.877, 3.662, 16.856], [2.592, 9.869, 21.014]]}, "structure_after_r2SCAN": {"cell_angstrom": [10.5, 10.5, 30.0], "elements": "Si O O O O O Si Si Si O O Si O O O O Si O Si O O Si Si O O O Si O O Si O O Si Si O Si O Si O O Si Si Si O O O O O Si O O O O O O O O O Si O O O Si O Si O Si O O O Si O Hf Hf Hf O O O O O O O O O O O O Hf Hf Hf O O Hf Hf Hf O Hf Hf O Hf Hf O O O O O Hf O O O Hf Hf O Hf O O O Hf O Hf O O O O O O O O Hf O O O O O O Hf Hf Hf O Hf O O O O O La La O O Tc O O La La O La O O Tc O O La O O O O O O", "tags": "111000101110100101011000000101000111100011001001010100101011011010010101222211222112211111121122212121211122111121112212211112222212212122211122111111111111111111111111", "positions_angstrom": [[10.086, 5.618, 10.975], [8.962, 5.314, 9.788], [3.861, 0.474, 9.266], [1.648, 9.165, 5.492], [3.771, 7.743, 5.114], [7.476, 1.032, 5.755], [10.164, 1.09, 14.238], [8.667, 5.42, 8.168], [8.22, 5.95, 13.142], [9.914, 9.274, 11.821], [6.441, 0.507, 12.997], [5.131, 8.196, 5.901], [0.251, 4.578, 15.094], [7.151, 5.95, 8.048], [3.136, 3.356, 7.058], [3.145, 4.91, 11.491], [9.757, 3.975, 6.146], [9.628, 6.305, 12.333], [4.71, 3.02, 7.03], [5.929, 2.836, 12.091], [2.121, 4.317, 9.172], [0.182, 9.459, 6.108], [2.316, 7.725, 5.81], [6.136, 0.165, 7.777], [9.752, 8.157, 5.771], [8.655, 4.036, 7.334], [6.038, 0.501, 6.218], [1.952, 10.156, 11.085], [9.465, 2.635, 5.341], [1.834, 5.026, 10.569], [4.958, 1.707, 6.092], [1.26, 6.576, 5.391], [10.224, 6.617, 5.956], [3.482, 0.006, 10.815], [3.61, 2.162, 14.588], [5.669, 1.284, 11.851], [7.319, 7.236, 13.072], [5.891, 5.716, 7.06], [1.317, 1.88, 8.359], [0.708, 3.971, 6.863], [5.356, 1.064, 8.954], [3.802, 5.703, 12.941], [0.189, 0.71, 8.518], [9.818, 6.382, 7.527], [8.366, 5.41, 14.688], [0.458, 9.828, 7.684], [9.933, 0.17, 5.392], [6.227, 1.007, 10.301], [9.016, 1.282, 6.109], [3.012, 0.785, 16.973], [6.062, 6.858, 5.885], [10.338, 0.62, 10.058], [9.345, 1.273, 7.729], [4.539, 5.926, 7.951], [3.413, 7.499, 9.763], [2.402, 7.455, 7.421], [2.818, 5.28, 14.09], [9.585, 5.311, 5.218], [0.374, -0.035, 11.463], [0.53, 4.251, 11.322], [4.741, 8.423, 7.472], [4.018, 1.193, 11.776], [9.722, 5.711, 15.651], [5.104, 2.772, 8.574], [4.433, 7.726, 11.048], [5.697, 9.625, 5.395], [1.774, 3.389, 7.928], [0.332, 1.1, 12.67], [5.662, 4.224, 6.46], [0.915, 6.364, 10.345], [3.788, 7.325, 8.228], [4.536, 9.326, 11.157], [4.224, 4.333, 24.26], [7.724, 9.585, 24.278], [5.974, 1.668, 23.164], [7.724, 0.553, 22.886], [0.723, 9.953, 18.929], [0.799, 7.218, 18.971], [5.975, 8.291, 24.648], [4.225, 3.08, 22.675], [7.727, 8.335, 22.693], [8.517, 7.694, 18.72], [9.38, 5.198, 17.155], [5.972, 5.48, 24.693], [5.97, 0.234, 24.7], [0.797, 2.017, 19.087], [5.905, 1.918, 21.008], [2.441, 5.925, 19.463], [4.222, 8.62, 20.592], [5.751, 5.9, 19.347], [6.071, 7.191, 20.869], [4.224, 0.552, 22.878], [9.517, 5.944, 19.159], [0.722, 3.369, 20.606], [4.223, 9.587, 24.275], [0.723, 0.554, 22.879], [0.724, 4.334, 24.266], [7.68, 3.489, 20.574], [4.226, 8.332, 22.692], [5.972, 0.669, 19.4], [7.722, 4.332, 24.264], [9.57, 0.942, 17.344], [2.474, 0.237, 24.696], [7.591, 8.67, 15.674], [6.03, 9.691, 20.786], [7.587, 5.084, 19.144], [2.475, 6.923, 23.173], [9.47, 3.041, 24.639], [9.503, 2.011, 21.028], [2.46, 4.476, 20.889], [4.178, 3.295, 20.533], [0.694, 8.557, 20.547], [9.477, 8.293, 24.649], [7.859, 8.593, 20.48], [4.196, 10.041, 19.158], [5.728, 9.95, 17.204], [7.724, 5.808, 22.88], [9.473, 1.671, 23.168], [2.401, 7.175, 21.06], [9.475, 6.924, 23.174], [2.476, 5.481, 24.693], [7.737, 10.105, 19.023], [9.509, 9.751, 20.811], [9.492, 7.163, 21.005], [2.498, 1.905, 20.998], [2.475, 3.041, 24.631], [0.719, 3.081, 22.682], [9.475, 0.236, 24.7], [2.474, 1.67, 23.162], [7.723, 3.081, 22.678], [4.12, 4.744, 18.976], [9.474, 5.481, 24.694], [0.725, 5.806, 22.879], [5.45, 2.472, 16.458], [0.724, 8.331, 22.692], [9.398, 0.786, 19.376], [0.724, 9.588, 24.274], [5.974, 6.923, 23.172], [5.972, 3.039, 24.633], [2.475, 0.622, 19.383], [0.827, 4.671, 18.92], [4.211, 1.998, 18.974], [4.225, 5.806, 22.875], [2.474, 8.293, 24.646], [0.831, 1.832, 15.08], [9.835, 9.063, 16.949], [0.076, 3.006, 17.037], [4.892, 8.276, 15.19], [6.053, 7.061, 17.429], [6.024, 8.468, 16.409], [5.85, 4.458, 20.816], [3.72, 7.236, 12.414], [6.113, 4.757, 10.82], [1.581, 3.495, 13.62], [10.116, 7.241, 15.57], [6.903, 3.158, 14.145], [5.274, 5.12, 13.023], [8.848, 2.047, 14.206], [3.74, 2.206, 16.311], [5.754, 6.95, 10.651], [7.807, 4.594, 12.356], [8.098, 9.312, 13.209], [7.687, 2.134, 19.123], [9.803, 10.1, 14.69], [9.494, 4.488, 20.654], [4.061, 7.247, 19.136], [2.742, 3.519, 16.765], [2.415, 9.698, 20.833]]}, "run_times": ["melt and quench of 2 cells with the learned potential PET-MAD, 64 runs (168 atoms): 2,134 to 11,784 s each on 4 vCPUs (AMD EPYC, Intel Xeon).", "r²SCAN relaxation, 128 runs (168 atoms): 155 to 1,141 s each on 16 vCPUs (AMD EPYC, Intel Xeon).", "HSE06 single point, 4 runs (168 atoms): 984 to 2,833 s each on 16 vCPUs (AMD EPYC, Intel Xeon)."]}